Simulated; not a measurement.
{"formula": "RuSb2", "space_group": "Pnnm", "property": "sound speeds, the Debye temperature, and rough estimates of the thermal conductivity", "method": {"name": "Christoffel's equation for sound, starting from the crystal as relaxed in r²SCAN+D4", "program": "dft", "run_in": "r²SCAN+D4", "by_quantity": ["Debye temperature, longitudinal speed of sound, transverse speed of sound: r²SCAN+D4, from the elastic constants"], "in_general": "The elastic constants, from strained cells in the ground state's own method, give the speeds and the Debye temperature. Cahill's model gives the conductivity of a glass, and Slack's formula a rough one for the crystal, with no scattering calculated and the anharmonicity guessed from Poisson's ratio. In our test on 51 measured crystals, with r²SCAN's elastic constants, Slack's was typically off by a factor of 2.6, either way. The ground state's own program gives the stresses. Our own scripts fit the elastic constants to them, and apply the published formulas."}, "structure": {"cell": {"a": 5.963, "b": 6.694, "c": 3.199}, "sites": [["Ru", "2a", 0, 0, 0], ["Sb", "4g", 0.1821, 0.3588, 0]], "relaxed_in": "r²SCAN+D4", "starting_structure": "a measured one from the Crystallography Open Database"}, "values": {"longitudinal_sound_speed_of_a_polycrystal_in_km/s": 5.28, "shear_sound_speed_of_a_polycrystal_in_km/s": 3.17, "Debye_mean_of_the_sound_speeds_in_km/s": 3.47, "highest_sound_speed_in_any_direction_in_km/s": 5.94, "lowest_sound_speed_in_any_direction_in_km/s": 2.45, "acoustic_impedance_of_a_polycrystal_in_MRayl": 47.3, "Debye_temperature_from_the_elastic_constants_in_K": 373, "least_lattice_thermal_conductivity_at_300_K_by_Cahill's_model_in_W/(m_K)": 0.77, "lattice_thermal_conductivity_at_300_K_by_Slack's_formula_in_W/(m_K)": 29.4}, "notes_on_the_results": {"notes": ["Sound, from the elastic constants by the DFT code's r²SCAN+D4: in a polycrystal 5.28 km/s lengthwise and 3.17 in shear, from a bulk modulus of 130 GPa, a shear modulus of 90.1 GPa and a density of 8.96 g/cm³. Its acoustic impedance is 47.3 MRayl.", "The three waves' speeds in km/s are 5.36, 3.76 and 3.40 along a; 5.83, 3.76 and 2.45 along b; 4.89, 3.40 and 2.45 along c. Over all directions they range from 2.45 to 5.94.", "Debye temperature: 373 K, from a mean speed of 3.47 km/s, which is over the single crystal's directions and weights the slowest waves most.", "Cahill's model gives 0.77 W/(m K) at 300 K for the conductivity that its lattice would have as a glass, which is roughly the least that it could have.", "Slack's formula gives 29 W/(m K) at 300 K, for 6 atoms in the primitive cell and a Grüneisen parameter of 1.36, which is only guessed from Poisson's ratio, 0.22. No scattering of phonons was calculated.", "A scan of these strained cells with the program dftd4 found no sharp step in D4."]}, "run_times": {"this_calculation": ["r²SCAN+D4 relaxation in a fixed cell for the elastic constants, 7 runs (6 atoms, 2,520 k-points): from 67 s (3 steps) to 3.3 min (5 steps) on 16 vCPUs, summing to 12 min.", "dftd4, D4 dispersion coefficients under strain (6 atoms): 1 s on 4 vCPUs (AMD EPYC).", "Together these used 3.3 vCPU-hours."]}}